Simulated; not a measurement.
{"material": "amorphous SiO₂/largely crystalline HfO₂ with an oxide layer of 50% Al and 50% Sn", "family": "dipole layers between amorphous silica and largely crystalline hafnia", "design": {"dopant": "Al", "codopant": "Sn", "share": 50}, "added_cations_1e14_per_cm2": {"Al": 3.63, "Sn": 3.63}, "method": "Learned potentials made this structure. NEP89 quenched the two films, and PET-MAD relaxed them, and then, with every mass set to 25 u, melted the middle of the stack at 5000 K, held it at 3200 K for 4.5 ps, cooled it to 1400 K in 9 ps and then to 100 K, and relaxed it. r²SCAN at 500 eV (PAW, Γ point, dipole correction) then relaxed it for up to 12 steps, towards 0.12 eV/Å. Atoms tagged 0 stayed where the potentials put them, and those tagged 2 moved as one body. The undoped stacks' and crystalline oxides' values were calculated beforehand in the DFT code, with the same PAW files. A threshold shift is the vacuum step of a blank, which is the same stack with a layer of HfO₂, less this stack's.", "check_against_measurements": "This method missed its check: for six elements, differences between mean shifts were 0.32 V off, where 0.25 was allowed and predicting no change gives 0.44. That supports a large change's direction, and not its size. The other quantities are unchecked. Measured with Al alone, in other stacks: +40 mV for each 10¹⁴/cm² (Suarez-Segovia et al., IEEE Electron Device Letters), and +0.12 V for 0.56 nm of its oxide (Zheng et al., IEEE Transactions on Electron Devices, 2022). No measured shift was compared for Sn.", "limits": "There is no silicon channel, gate metal or fixed charge, and the layer was put at the interface by hand. The potentials have no explicit long-range electrostatics. PET-MAD's energies favour large dipoles more than r²SCAN's do, so it probably exaggerates differences between layers. The slab's free faces can set its gap. The melt's height is fixed by an assumed volume for each oxide, which the added thickness mostly repeats.", "note": "This is one small glass. Its step scatters from glass to glass by 0.6 to 1.2 V, depending on the layer, so only the mean of many is a prediction. A state's shares are as the DFT code divides it among the atoms, and another division would give other shares.", "zero_of_the_shifts": "The blank only adds HfO₂ to HfO₂, which should shift nothing, yet its vacuum step lies 0.26 ± 0.05 V from that of the stack with no layer, for an unknown cause. So the zero of these shifts is unsure by about that much, and those from the blank were mostly more negative than the measured ones.", "threshold_shift_of_all_cells_V": {"mean": 0.034, "standard_error": 0.079, "cells": 118, "mean_from_the_stack_with_no_layer": 0.298}, "r2SCAN": {"vacuum_step_hafnia_less_silica_eV": -2.291, "slab_gap_eV": 2.247, "highest_filled_state_shares": {"O": 0.96, "Si": 0.03, "Hf": 0.0, "Al": 0.0, "Sn": 0.01}, "lowest_empty_state_shares": {"O": 0.51, "Si": 0.0, "Hf": 0.08, "Al": 0.01, "Sn": 0.4}, "threshold_shift_V": 0.94, "largest_force_left_eV_per_angstrom": 1.803, "dopants": {"Al": {"effective_coordination_number": 4.44, "oxygen_bond_angstrom": 1.822, "share_of_its_oxygens_on_Si": 0.26, "share_of_its_oxygens_on_Hf": 0.74}, "Sn": {"effective_coordination_number": 4.72, "oxygen_bond_angstrom": 2.006, "share_of_its_oxygens_on_Si": 0.33, "share_of_its_oxygens_on_Hf": 0.67}}, "Si_O_Si_bridges": 42, "oxygens_on_one_Si": 12, "O_O_bonds": 0}, "structure_from_the_learned_potentials": {"cell_angstrom": [10.5, 10.5, 29.0], "elements": "O O O O Si O O Si O Si O Si O O O O O Si Si O O Si Si Si O Si O O O Si O O O Si Si O O O Si O Si O O Si O Si O O Si O O O O O Si O O O O O O Si O Si Si O O O Si O O Si O O Hf O O O O O Hf O Hf Hf O O O Hf Hf O Hf Hf O O Hf Hf O O O O O O O O O Hf O O Hf Hf O O O O O O O Hf O O O Hf Hf Hf O Hf Hf O O O Hf O O O Hf O O O Hf O Hf O Hf O Al O O O Sn Al Al Al O O O O O Sn O Sn O O Sn O O O", "tags": "1110101011001110101010100111111101010000011100000000000110011100111100011122121222121121222221111111221212212122121121211121112222122112211121221111111111111111111111", "positions_angstrom": [[4.229, 8.111, 12.531], [8.032, 7.965, 10.142], [7.142, 1.483, 14.622], [5.884, 2.443, 5.654], [6.504, 2.783, 13.776], [0.564, 1.267, 5.569], [6.696, 2.495, 12.17], [8.22, 1.629, 8.454], [8.97, 5.905, 8.985], [4.624, 6.656, 11.953], [4.979, 0.571, 7.42], [3.121, 4.092, 7.837], [4.259, 3.171, 11.413], [0.741, 9.153, 10.102], [1.089, 0.58, 12.08], [8.508, 2.124, 5.415], [7.573, 0.133, 12.089], [9.2, 8.319, 6.032], [1.562, 8.101, 9.17], [8.0, 7.351, 5.426], [5.81, 0.795, 10.147], [5.835, 0.018, 8.673], [8.815, 7.715, 11.627], [1.862, 1.843, 8.932], [3.276, 1.653, 5.786], [4.504, 7.781, 9.214], [8.2, 1.881, 10.056], [10.29, 4.268, 10.011], [2.978, 8.282, 14.881], [3.114, 8.908, 13.37], [10.006, 2.819, 12.238], [1.081, 6.559, 9.39], [7.012, 6.582, 7.703], [10.239, 5.845, 9.948], [3.934, 6.487, 6.324], [3.072, 8.339, 9.704], [9.583, 1.3, 7.651], [5.411, 6.386, 5.63], [4.66, 1.943, 6.604], [0.157, 7.94, 5.382], [6.974, 6.236, 6.101], [9.66, 0.772, 14.338], [3.059, 1.36, 9.897], [0.293, 3.054, 10.876], [1.915, 0.639, 7.84], [9.534, 1.0, 6.048], [1.792, 3.168, 7.969], [2.84, 7.321, 5.465], [8.152, 7.243, 8.663], [7.395, 0.229, 8.266], [2.162, 9.77, 5.579], [4.149, 7.168, 7.766], [7.429, 4.682, 5.783], [3.195, 5.057, 6.549], [1.643, 8.293, 5.962], [3.314, 5.693, 11.747], [5.16, 6.891, 10.396], [9.048, 9.944, 5.781], [7.467, 2.858, 7.696], [9.647, 9.065, 12.106], [3.322, 4.738, 9.323], [7.056, 1.315, 11.128], [4.41, 3.12, 7.693], [1.981, 0.748, 6.195], [3.25, 4.316, 10.914], [0.498, 1.854, 9.811], [5.537, 8.972, 8.889], [1.831, 3.523, 11.232], [7.337, 3.072, 6.088], [9.196, 7.953, 7.635], [1.437, 8.235, 7.559], [0.67, 9.53, 11.709], [7.97, 7.157, 12.851], [2.453, 2.453, 13.549], [2.196, 0.501, 23.19], [0.444, 6.899, 23.614], [4.614, 7.263, 17.389], [2.2, 9.747, 21.605], [5.276, 10.378, 18.387], [5.697, 9.755, 21.602], [9.195, 0.502, 23.188], [5.696, 7.228, 21.803], [4.562, 1.852, 18.503], [5.696, 0.504, 23.186], [10.257, 2.036, 17.404], [4.949, 2.658, 14.197], [5.696, 1.978, 21.796], [3.616, 1.504, 15.083], [7.447, 8.341, 22.086], [7.447, 4.459, 23.559], [5.696, 5.754, 23.191], [0.448, 3.087, 22.088], [3.948, 4.458, 23.562], [0.652, 3.047, 20.003], [8.492, 8.113, 16.204], [8.308, 2.106, 18.36], [2.703, 1.001, 18.849], [3.885, 8.573, 19.929], [4.741, 10.486, 15.646], [0.012, 5.564, 19.232], [0.446, 4.457, 23.559], [9.197, 7.223, 21.793], [9.452, 7.86, 18.047], [7.449, 6.901, 23.613], [7.43, 8.523, 19.972], [7.447, 3.091, 22.085], [2.196, 7.22, 21.8], [10.269, 8.813, 15.624], [3.945, 8.339, 22.09], [8.517, 5.156, 19.466], [7.447, 9.709, 23.561], [0.445, 9.706, 23.556], [7.683, 3.379, 19.868], [2.196, 1.97, 21.798], [0.386, 0.27, 19.203], [1.554, 1.022, 15.47], [3.944, 6.9, 23.618], [5.689, 8.448, 18.892], [9.198, 1.973, 21.798], [1.815, 8.724, 17.707], [3.83, 3.328, 19.79], [2.107, 4.569, 19.516], [3.946, 3.09, 22.087], [0.182, 4.301, 16.807], [6.973, 6.191, 18.712], [2.167, 9.641, 19.485], [2.196, 5.75, 23.191], [5.696, 4.506, 21.604], [3.946, 1.65, 23.614], [3.948, 9.708, 23.563], [2.74, 7.393, 16.648], [7.445, 1.652, 23.611], [9.194, 9.75, 21.603], [1.732, 3.537, 17.824], [6.487, 0.092, 16.402], [9.197, 4.5, 21.602], [0.446, 1.648, 23.617], [0.967, 6.218, 16.682], [9.145, 9.576, 19.377], [0.523, 8.35, 19.968], [9.196, 5.753, 23.185], [6.548, 1.926, 17.488], [0.447, 8.336, 22.085], [2.199, 4.499, 21.606], [8.066, 0.211, 13.747], [3.532, 0.035, 13.242], [7.237, 4.17, 14.117], [9.946, 6.573, 11.349], [10.4, 0.196, 16.162], [1.073, 1.9, 18.705], [0.588, 7.115, 18.505], [7.139, 5.899, 13.779], [1.708, 8.654, 12.592], [7.619, 9.517, 14.963], [5.606, 5.964, 12.977], [2.359, 6.36, 18.742], [8.106, 0.731, 19.673], [6.032, 5.555, 16.935], [0.167, 3.646, 15.031], [3.094, 1.561, 11.859], [7.497, 6.488, 15.501], [3.924, 2.411, 16.827], [0.517, 2.129, 13.795], [8.735, 10.49, 17.32], [8.829, 4.212, 17.701], [6.833, 8.728, 17.231]]}, "structure_after_r2SCAN": {"cell_angstrom": [10.5, 10.5, 29.0], "elements": "O O O O Si O O Si O Si O Si O O O O O Si Si O O Si Si Si O Si O O O Si O O O Si Si O O O Si O Si O O Si O Si O O Si O O O O O Si O O O O O O Si O Si Si O O O Si O O Si O O Hf O O O O O Hf O Hf Hf O O O Hf Hf O Hf Hf O O Hf Hf O O O O O O O O O Hf O O Hf Hf O O O O O O O Hf O O O Hf Hf Hf O Hf Hf O O O Hf O O O Hf O O O Hf O Hf O Hf O Al O O O Sn Al Al Al O O O O O Sn O Sn O O Sn O O O", "tags": "1110101011001110101010100111111101010000011100000000000110011100111100011122121222121121222221111111221212212122121121211121112222122112211121221111111111111111111111", "positions_angstrom": [[4.324, 8.18, 12.439], [8.014, 7.931, 10.159], [7.017, 1.372, 14.508], [5.884, 2.443, 5.654], [6.406, 2.71, 13.675], [0.564, 1.267, 5.569], [6.713, 2.505, 12.096], [8.22, 1.629, 8.454], [8.964, 5.902, 8.969], [4.595, 6.685, 11.879], [4.979, 0.571, 7.42], [3.121, 4.092, 7.837], [4.273, 3.341, 11.377], [0.667, 9.183, 10.039], [0.931, 0.551, 12.117], [8.508, 2.124, 5.415], [7.574, 0.117, 11.969], [9.2, 8.319, 6.032], [1.551, 8.131, 9.153], [8.0, 7.351, 5.426], [5.778, 0.841, 10.125], [5.835, 0.018, 8.673], [8.813, 7.629, 11.599], [1.862, 1.843, 8.932], [3.276, 1.653, 5.786], [4.485, 7.796, 9.193], [8.214, 1.908, 10.041], [10.356, 4.261, 9.847], [2.916, 8.316, 14.651], [3.12, 8.96, 13.159], [9.918, 2.867, 12.1], [1.09, 6.588, 9.396], [7.012, 6.582, 7.703], [10.257, 5.836, 9.885], [3.934, 6.487, 6.324], [3.06, 8.362, 9.707], [9.583, 1.3, 7.651], [5.411, 6.386, 5.63], [4.66, 1.943, 6.604], [0.157, 7.94, 5.382], [6.974, 6.236, 6.101], [9.549, 0.734, 14.321], [3.062, 1.378, 9.916], [0.281, 3.082, 10.783], [1.915, 0.639, 7.84], [9.534, 1.0, 6.048], [1.792, 3.168, 7.969], [2.84, 7.321, 5.465], [8.152, 7.243, 8.663], [7.395, 0.229, 8.266], [2.162, 9.77, 5.579], [4.149, 7.168, 7.766], [7.429, 4.682, 5.783], [3.195, 5.057, 6.549], [1.643, 8.293, 5.962], [3.224, 5.798, 11.722], [5.144, 6.853, 10.343], [9.048, 9.944, 5.781], [7.467, 2.858, 7.696], [9.622, 8.974, 12.123], [3.287, 4.804, 9.292], [7.061, 1.326, 11.048], [4.41, 3.12, 7.693], [1.981, 0.748, 6.195], [3.193, 4.426, 10.867], [0.512, 1.82, 9.817], [5.538, 8.98, 8.928], [1.819, 3.558, 11.207], [7.337, 3.072, 6.088], [9.196, 7.953, 7.635], [1.437, 8.235, 7.559], [0.597, 9.523, 11.642], [7.986, 7.039, 12.84], [2.33, 2.43, 13.479], [2.1, 0.466, 22.855], [0.347, 6.864, 23.279], [4.311, 6.701, 16.813], [2.103, 9.712, 21.27], [5.333, 10.504, 18.276], [5.601, 9.72, 21.267], [9.099, 0.467, 22.853], [5.6, 7.192, 21.468], [4.454, 1.961, 18.224], [5.6, 0.469, 22.851], [9.969, 2.093, 17.088], [4.83, 2.516, 13.946], [5.6, 1.942, 21.461], [3.465, 1.504, 14.992], [7.351, 8.306, 21.751], [7.351, 4.424, 23.224], [5.6, 5.719, 22.856], [0.352, 3.052, 21.753], [3.851, 4.423, 23.227], [0.541, 2.937, 19.649], [8.623, 8.188, 15.898], [8.138, 2.299, 18.078], [2.642, 1.007, 18.552], [3.763, 8.507, 19.581], [4.581, 10.496, 15.649], [-0.068, 5.565, 19.087], [0.35, 4.422, 23.224], [9.101, 7.188, 21.458], [9.315, 7.716, 17.793], [7.353, 6.866, 23.278], [7.436, 8.543, 19.671], [7.351, 3.056, 21.75], [2.1, 7.185, 21.465], [10.352, 8.818, 15.382], [3.849, 8.304, 21.755], [8.455, 5.208, 19.282], [7.35, 9.674, 23.226], [0.349, 9.671, 23.221], [7.541, 3.439, 19.595], [2.1, 1.935, 21.463], [0.362, 0.148, 18.32], [1.512, 1.006, 15.492], [3.848, 6.865, 23.283], [5.639, 8.738, 18.938], [9.101, 1.938, 21.463], [1.795, 8.594, 17.407], [3.725, 3.358, 19.48], [1.968, 4.536, 19.193], [3.85, 3.055, 21.752], [-0.023, 4.251, 16.46], [6.734, 6.112, 18.6], [2.103, 9.62, 19.106], [2.1, 5.715, 22.856], [5.6, 4.47, 21.269], [3.849, 1.615, 23.279], [3.851, 9.673, 23.228], [2.459, 7.227, 16.211], [7.349, 1.616, 23.276], [9.098, 9.715, 21.268], [1.554, 3.521, 17.468], [6.4, 0.062, 16.16], [9.101, 4.465, 21.267], [0.35, 1.613, 23.282], [0.669, 6.189, 16.35], [9.11, 9.546, 19.056], [0.43, 8.415, 19.623], [9.1, 5.718, 22.85], [6.44, 1.936, 17.188], [0.351, 8.301, 21.75], [2.102, 4.464, 21.272], [8.025, 0.139, 13.612], [3.524, 0.083, 13.103], [7.089, 4.093, 14.153], [9.933, 6.487, 11.326], [10.367, 0.177, 16.13], [0.979, 1.918, 18.255], [0.496, 7.053, 18.233], [7.069, 5.777, 13.616], [1.747, 8.649, 12.378], [7.464, 9.393, 14.734], [5.521, 5.926, 12.926], [2.194, 6.294, 18.379], [8.236, 0.782, 19.242], [6.141, 6.421, 16.776], [0.016, 3.584, 14.725], [3.202, 1.715, 11.827], [7.435, 6.44, 15.35], [3.86, 2.636, 16.586], [0.393, 1.998, 13.564], [8.538, 10.089, 16.97], [8.677, 4.347, 17.469], [6.483, 8.445, 17.017]]}, "run_times": ["melt and quench of 2 cells with the learned potential PET-MAD, 64 runs (166 atoms): 2,218 to 4,771 s each on 4 vCPUs (AMD EPYC, Intel Xeon).", "r²SCAN relaxation, 128 runs (166 atoms): 93 to 1,556 s each on 16 vCPUs (AMD EPYC, Intel Xeon).", "HSE06 single point, 4 runs (166 atoms): 420 to 564 s each on 16 vCPUs (AMD EPYC)."]}